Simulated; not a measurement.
{"material": "amorphous In₆₅Zn₁₈Ga₁₁Si₆ oxide", "nominal_atomic_percent": {"Ga": 4.51, "In": 26.64, "O": 59.02, "Si": 2.46, "Zn": 7.38}, "how_its_cells_were_made": "The learned potential PET-MAD-S 1.6 cooled 6 melts of about 100 atoms (starting temperature 3100 to 3600 K) at 68 to 78 K/ps, with its pressure corrected to DFT's, to 45% of their starting temperature, and then to 300 K in a few ps. VASP, in r²SCAN+rVV10 without spin, then relaxed each glass's atoms and volume at 0 K. Springs kept the hot anions from pairing. So fast a quench leaves more disorder than a real glass has, and the composition may really crystallise or unmix.", "cell": "Number 1 of 6. One cell's values scatter about the glass's.", "atoms_in_the_cell": {"Ga": 5, "In": 27, "O": 59, "Si": 2, "Zn": 7}, "structure": {"method": "A learned potential's quench, last relaxed in r²SCAN+rVV10 by our DFT code.", "cubic_cell_side_angstrom": 10.893, "positions_angstrom": {"Ga": [[9.05, 7.52, 3.25], [7.12, 4.59, 8.42], [6.22, 7.23, 5.17], [6.73, 10.74, 9.96], [10.3, 4.63, 8.01]], "In": [[1.39, 1.29, 1.01], [8.96, 2.5, 10.79], [9.92, 9.96, 8.9], [4.89, 4.21, 5.69], [5.23, 0.52, 1.76], [3.62, 4.84, 8.6], [0.82, 8.24, 0.71], [0.43, 10.54, 3.58], [3.11, 10.26, 9.32], [3.76, 7.55, 6.88], [5.88, 7.78, 9.3], [9.0, 7.11, 9.51], [1.57, 4.89, 5.32], [2.93, 1.59, 4.57], [8.53, 4.71, 5.3], [3.48, 8.9, 3.83], [0.87, 4.48, 10.83], [8.3, 1.77, 7.69], [9.1, 10.35, 1.2], [1.28, 2.01, 8.47], [10.16, 2.73, 3.13], [6.26, 8.26, 1.9], [3.36, 3.97, 2.48], [6.59, 1.31, 4.86], [4.1, 2.34, 10.56], [8.96, 10.15, 5.24], [10.74, 7.46, 6.18]], "O": [[2.41, 8.76, 10.47], [8.43, 6.5, 1.73], [6.82, 1.47, 2.87], [10.15, 8.05, 8.05], [9.24, 6.74, 4.92], [7.14, 7.79, 3.68], [1.71, 5.22, 3.06], [9.27, 9.42, 3.19], [4.4, 7.42, 4.84], [10.58, 3.82, 4.89], [3.44, 1.55, 8.69], [7.84, 3.09, 9.18], [4.06, 1.91, 2.81], [10.18, 4.28, 1.49], [3.23, 0.54, 0.37], [7.65, 8.96, 8.99], [9.27, 0.05, 7.16], [1.75, 4.02, 8.87], [5.16, 9.73, 9.55], [5.96, 1.37, 0.01], [7.77, 2.7, 5.86], [5.3, 7.14, 0.48], [0.21, 2.31, 10.42], [6.53, 0.64, 8.1], [2.36, 10.45, 4.46], [4.81, 1.96, 5.73], [1.17, 1.72, 3.08], [1.48, 7.05, 4.8], [0.45, 10.28, 1.5], [6.93, 10.26, 5.45], [4.03, 6.87, 8.88], [0.99, 10.81, 8.65], [8.57, 5.13, 7.36], [7.11, 6.06, 9.56], [1.69, 6.29, 0.34], [4.96, 9.64, 2.7], [3.01, 9.4, 7.26], [5.5, 3.91, 7.73], [8.65, 0.44, 10.05], [9.83, 8.68, 10.75], [9.86, 1.0, 4.48], [3.37, 5.46, 6.59], [5.97, 7.88, 6.94], [0.48, 5.61, 6.92], [2.41, 7.84, 2.43], [7.63, 4.11, 0.81], [4.63, 4.29, 10.32], [8.34, 4.19, 3.24], [6.49, 5.4, 5.27], [2.4, 3.23, 0.81], [10.07, 5.27, 9.72], [7.07, 9.87, 0.88], [1.61, 1.5, 6.3], [0.06, 9.45, 5.48], [9.4, 1.5, 1.64], [5.28, 4.66, 2.31], [10.3, 2.78, 7.68], [10.85, 7.28, 2.56], [3.13, 3.71, 4.62]], "Si": [[1.39, 6.8, 3.16], [8.7, 4.91, 1.78]], "Zn": [[10.68, 2.07, 5.88], [6.55, 3.28, 2.47], [6.7, 9.7, 7.32], [1.49, 10.38, 6.6], [5.05, 1.79, 7.67], [3.37, 7.15, 10.83], [5.93, 5.25, 0.48]]}}, "density": {"method": "The volume that VASP's r²SCAN+rVV10 gave after the learned potential's quench.", "known_error": "It was 4% from the measured density (root mean square) in 45 oxide glasses and dense films.", "g_per_cm3": 6.3}, "thermal_conductivity": {"method": "Calculated by the harmonic theory of Allen and Feldman, in r²SCAN+rVV10 without spin, by our plane-wave PAW DFT code. That relaxed the cell's atoms again at its volume, to 0.003 eV/Å, and found its force constants by perturbation theory, at 500 eV and Γ. They were interpolated to 4×4×4 wavevectors, with the long-ranged forces of the Born charges. A mode's diffusivity sums its couplings to the others by the heat flux, and we gave that sum's delta function a Gaussian's standard deviation of 1 meV, which is four spacings of the lower half of the modes. The modes have Bose–Einstein statistics, and the structure is frozen at every temperature. Anharmonicity, the long free paths of sound waves, any electrons' heat and a film's interfaces are left out.", "known_error": "It usually reads low, and it failed its check on films. For about 55 bulk oxide glasses at room temperature, it gave a median 0.8 of the measured value, and 0.65 to 1.1 for eight in ten. About a quarter of those were measured as diffusivities, which we multiplied by our own heat capacities. For 19 oxide and nitride films the median was 0.8 too, but that range was 0.5 to 1.6, and it predicted the changes between one laboratory's films no better than assuming none. In–Zn and In–Ga–Zn oxides read 0.45 to 0.75, and no oxide of Hf or Zr could be checked. Other temperatures are nearly unchecked, and the cold values can be much lower still, as Si₃N₄'s was at 100 K.", "at_300_k_w_per_m_k": 0.726, "along_x_y_and_z_at_300_k_w_per_m_k": [0.711, 0.734, 0.733], "by_temperature_w_per_m_k": {"100 K": 0.435, "150 K": 0.555, "200 K": 0.635, "250 K": 0.689, "300 K": 0.726, "400 K": 0.771, "500 K": 0.795, "600 K": 0.809}}, "dielectric_response": {"method": "Perturbation theory in r²SCAN+rVV10 by our DFT code, on a shifted 2×2×2 mesh, with the ions' part from the harmonic modes at Γ. One soft mode can dominate that part in a cell.", "known_error": "These weren't themselves checked against measurements. In 356 oxide cells both constants were a median 2% above those of a method in VASP, whose static constant erred by about 25% against measured oxides. That one was 1.6 to 1.8 times too high for five of nine films with much La or Zr, and only 0.4 to 0.6 of the four highest measured constants, those of Nb₂O₅, SrTa₂O₆, LaLuO₃ and a bismuth borate.", "electronic_dielectric_constant": 4.22, "static_dielectric_constant": 14.1, "mean_born_charges_e": {"Ga": 3.05, "In": 3.2, "O": -2.08, "Si": 3.17, "Zn": 2.12}}, "run_times": ["r²SCAN+rVV10 relaxation, perturbation theory with a field and Allen–Feldman sums in our DFT code (100 atoms): 647 s on 16 vCPUs (AMD EPYC)."]}